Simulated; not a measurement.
{"formula": "EuBi2O4Br", "space_group": "P4/mmm", "property": "magnetic ordering temperature, exchange couplings and magnons", "method": {"name": "r²SCAN+U (U = 5.4 eV on Eu) linear response, with a classical Monte Carlo", "program": "The DFT code and UppASD 6.0.2", "known_error": "Our tests had too few crystals with such spins to give its error."}, "notes": ["These values belong to the calculated collinear order, which may well not be the real one, and another order would have others.", "The spins are turned slightly, with all the electrons free to relax, and the energy is mapped on E = −Σ J e·e over pairs of unit vectors, so a positive J favours parallel spins.", "The response is on a k-mesh of 64 points, with 172 empty bands and a smearing of 0.05 eV.", "The Curie–Weiss temperature is much rougher than an ordering temperature, and can have the wrong sign where couplings compete.", "With the same couplings, quantum spins S would have mean-field and Curie–Weiss temperatures (S + 1)/S times as large as these classical ones.", "The model leaves out the spins' dipolar energy, which matters where they order at a few kelvin.", "With a U the couplings and magnons may still be too strong. Classical spins order too low, which can hide that in the temperature.", "The values leave out spin–orbit coupling.", "The remaining notes are on the crystal's structure and ground state.", "r²SCAN puts Eu's filled 4f levels too high, which narrows the gap of a compound of divalent Eu or closes it, and its volume can be 5% too small. It also binds trivalent Eu too weakly, by about 0.6 eV for each Eu atom beyond its usual error, in our test against measurement.", "Beside the open 4f shell of trivalent Ce, Eu or Yb, the gap in r²SCAN usually opens at the 4f levels, and was 4 to 8 times too narrow in our tests on five oxides.", "r²SCAN can choose the wrong magnetic order, or give one to a crystal that really has none."], "caution": "Some of these results are doubtful; see the notes after them.", "values": {"neel_temperature_K": null}, "structure": {"cell": {"a": 3.911, "c": 9.298}, "sites": [["Eu", "1a", 0, 0, 0], ["Bi", "2h", 0.5, 0.5, 0.2702], ["O", "4i", 0, 0.5, 0.1534], ["Br", "1b", 0, 0, 0.5]], "relaxed_in": "r²SCAN", "starting_structure": "a measured one from the Crystallography Open Database"}, "ground_state": {"method": "r²SCAN", "program": "dft", "energy_above_hull_meV_per_atom": 0, "magnetic_order": "antiferromagnetic"}, "notes_on_the_results": {"notes": ["None of the figures below is given as a value, since its Eu has the moment of the trivalent ion, whose real orbital moment cancels its spin, so that the real crystal may lack the model's spins on Eu.", "In this calculation it is an insulator. Its spins are Eu 6.00 μB, with what they induce around them.", "The chief couplings in meV, each with the first atom's number of such neighbours and how their spins lie: Eu–Eu −0.29 (2 at 3.91 Å, parallel), −0.12 (2 at 3.91 Å, opposed), −0.07 (4 at 5.53 Å, opposed).", "All of one atom's couplings add up to: Eu −0.06 meV. In such a sum each counts as positive where it favours this order. The model fades them out between 7 and 14 Å, and each sum is of the faded ones, though the chief couplings are given whole. Pairs that the crystal's symmetry relates have different couplings in this order, which no Heisenberg model on a rigid lattice would give. The couplings are therefore averaged, and then add up to: Eu +0.30 meV. In the model, parallel spins lie 0.70 meV per spin above this order, with the structure held.", "Cooled in UppASD, the model ends in another collinear order, 0.11 meV per spin below this order. That gain is 43.1% of the cooled state's energy. In that state the Eu–Eu pairs at 3.91 Å that are parallel in this order have a mean cosine of −1.00, and the Eu–Eu pairs at 5.53 Å that are opposed in this order have a mean cosine of +1.00. That is for the averaged couplings. With those that were calculated, a small turn lowers this order's energy markedly, so a canted state or another order may lie lower.", "In a classical Monte Carlo (UppASD) the cooled state orders at 0.62 K, against 2.0 K in mean field. That state isn't the collinear order that was calculated. Couplings from small turns may not hold so far from the calculated order, so they suggest only that turning some spins would lower it. In one direction its order has next to no stiffness, since its layers or chains are hardly coupled or since couplings cancel, and a lone layer or chain of such spins never quite orders. So the Monte Carlo's figure is only an estimate: the temperature at which the order spreads across the finite sample that was simulated, or across one of its layers. Whether and where the real crystal orders would depend on its anisotropy and on quantum fluctuations, which are left out. The Curie–Weiss temperature is −4.3 K.", "In our tests this response put near neighbours' couplings up to about 4 meV too far in favour of the order that it started from. With couplings as weak as these, that can decide whether the order is stable, and raise its temperature and its magnons' energies and speeds.", "The remaining notes are on the crystal's structure and ground state.", "Its Eu has a moment of about 6 μB, which marks it as trivalent, or nearly so. The real trivalent ion has no moment in its ground state, since its orbital moment, which is left out here, cancels its spin. r²SCAN also puts its one empty majority-spin 4f level at or just above the Fermi level, which closes any real gap or makes it far too narrow."]}, "run_times": {"this_property": ["r²SCAN+U single point (16 atoms, 60 k-points, spin-polarised, light settings): 9 s on 4 vCPUs (AMD EPYC).", "r²SCAN+U single point with exchange couplings (16 atoms, 64 k-points, spin-polarised): 2.2 min on 16 vCPUs (AMD EPYC).", "UppASD, classical Heisenberg Monte Carlo temperature scan with the model's ground state (2 spins and 78 couplings per cell, supercells of some thousands of spins): 31 s on 16 vCPUs (AMD EPYC).", "Together these used 44 vCPU-minutes."]}}